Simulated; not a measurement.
{"conductor": "RhAl (CsCl type)", "boundary": "Σ9 (111)/(-1-15)[1-10] asymmetric tilt boundary", "disorientation_deg": 38.9, "series": ["The resistance of grain boundaries in RhAl (CsCl type): the misorientation of the (114) twin, on other planes through [1-10]", "The resistance of the Σ9 (111)/(-1-15)[1-10] asymmetric tilt boundary in cubic conductors"], "method": "Landauer transmission at zero bias between two semi-infinite perfect crystals, from plane-wave PAW DFT in our DFT code, in r²SCAN, PBEsol and LAK (the meta-GGA of Lebeda, Aschebrock and Kümmel), all on one structure. The junction's potential comes from a slab of 172 atoms, with about 15 Å or more of each crystal, k-points that span 38 Å or more, a Gaussian smearing of 0.1 eV and no search for lower electronic states. The program then solved that slab again with Fermi–Dirac occupations at 300 K, on k-points that it chose for an error of 1% in the resistance (210 inequivalent ones in r²SCAN, where the table of runs counts the first run's). Each crystal's potential comes from a bulk run of its own. The plane waves fade out smoothly around 450 eV in r²SCAN, 360 eV in PBEsol and 570 eV in LAK. The conductance per area, G, is averaged over the electrons' energies at 300 K, with the atoms at rest, and is summed over 723 inequivalent k-points in r²SCAN, which the program refined. With G₁ and G₂ the perfect crystals' ballistic conductances, the specific resistance is 1/G − (1/G₁ + 1/G₂)/2, a formula that takes the arriving electrons' directions to be randomised. 1 fΩ m² is 10⁻¹⁵ Ω m².", "structure_found_by": "The clean boundary is flat, ordered and at 0 K. 717 trials on interatomic potentials, ranked by the learned potential PET-MAD, proposed its forms, at the crystal's own composition. r²SCAN relaxed the best in a periodic bicrystal, whose boundaries are about 14 Å apart, and this is the lowest that ended soundly, or the simplest that ties with it. It was then set between two perfect crystals at r²SCAN's lattice, which were held at the offset of that bicrystal's grains, and r²SCAN relaxed the 20 Å between them again, in a slab with about 7 Å or more of each.", "tests": "On 15 ordered grain boundaries in 11 conductors, 25 Å of each crystal in the slab changed the resistance by at most 0.5%. Relaxing a region about 10 Å thicker around each of those boundaries changed its resistance by at most 2%. As a second code, SIESTA with TBtrans repeated 200 of our smaller ordered boundaries in PBEsol, on the same structures and by the same formula. Of those, 95 had a guest, and 183 were drawn at random. It gave no result on 2 more. Our DFT code's whole resistance differed from SIESTA's by a median 1.3%, and by at most 20%.", "lab_check": "We found no usable measurement of the resistance of a boundary or fault in such a compound. On elemental metals' clean boundaries this method missed its lab check, as in earlier studies, since real polycrystals resisted up to several times as much.", "doubts": ["Some of these results are doubtful; see the notes after them."], "results": {"r²SCAN": {"specific_resistance_fOhm_m2": 6.74, "conductance_per_fOhm_m2": 0.1108, "perfect_crystal's_ballistic_conductance_per_fOhm_m2": {"lower grain": 0.421, "upper grain": 0.457}, "percent_of_channels_reflected": {"lower grain": 73.7, "upper grain": 75.7}, "percent_that_must_reflect_for_want_of_a_channel_at_the_same_wavevector_of_this_cell": {"lower grain": 4.0, "upper grain": 12.0}, "program's_estimate_of_the_k_sum's_error_in_the_conductance_percent": 0.7}, "PBEsol": {"specific_resistance_fOhm_m2": 6.38, "conductance_per_fOhm_m2": 0.1162, "perfect_crystal's_ballistic_conductance_per_fOhm_m2": {"lower grain": 0.43, "upper grain": 0.467}, "percent_of_channels_reflected": {"lower grain": 73.0, "upper grain": 75.1}, "percent_that_must_reflect_for_want_of_a_channel_at_the_same_wavevector_of_this_cell": {"lower grain": 4.0, "upper grain": 12.0}, "program's_estimate_of_the_k_sum's_error_in_the_conductance_percent": 0.7}, "LAK": {"specific_resistance_fOhm_m2": 7.38, "conductance_per_fOhm_m2": 0.1027, "perfect_crystal's_ballistic_conductance_per_fOhm_m2": {"lower grain": 0.407, "upper grain": 0.441}, "percent_of_channels_reflected": {"lower grain": 74.8, "upper grain": 76.7}, "percent_that_must_reflect_for_want_of_a_channel_at_the_same_wavevector_of_this_cell": {"lower grain": 4.0, "upper grain": 12.0}, "program's_estimate_of_the_k_sum's_error_in_the_conductance_percent": 0.7}}, "range_across_methods_as_percent_of_their_mean": 14.6, "resistivity_that_one_such_boundary_across_a_line_every_10_nm_would_add_uOhm_cm": {"r²SCAN": 67.4, "PBEsol": 63.8, "LAK": 73.8}, "copper_calculated_likewise": {"boundary": "Σ5 (210)[001] symmetric tilt boundary", "specific_resistance_fOhm_m2": {"r²SCAN": 0.142, "PBEsol": 0.14, "LAK": 0.146}, "this_boundary's_over_that": {"r²SCAN": 47, "PBEsol": 46, "LAK": 51}}, "the_boundary": {"about": "In r²SCAN, for the clean boundary in the periodic bicrystal. A bond joins unlike atoms within 3.22 Å. An atom is disturbed if its neighbours lie, as a root mean square, over a tenth of the shortest bond from their places in either grain.", "lattice_constants_A": [2.979, 2.979, 2.979], "energy_J_m2": 1.756, "excess_volume_A3_per_A2": 0.47, "repeat's_area_A2": 46.1, "the_boundary's_plane_is": "no mirror or glide plane", "disturbed_atoms_per_nm2": 36.9, "net_bonds_missing_per_nm2": 13.0, "shortest_distances_A": {"bicrystal": {"Al–Al": 2.65, "Al–Rh": 2.35, "Rh–Rh": 2.71}, "bulk": {"Al–Al": 2.98, "Al–Rh": 2.58, "Rh–Rh": 2.98}}}, "its_electrons": {"method": "r²SCAN", "percent_reflected_at_0.15_eV_below_the_Fermi_level_at_it_and_0.15_eV_above": [73, 75, 75], "least_and_most_Bader_charge_e": {"between_the_crystals": {"Al": [1.69, 2.16], "Rh": [-2.72, -1.65]}, "in_the_lower_crystal": {"Al": 2.15, "Rh": -2.15}}}, "structure": {"repeat_in_the_plane_A": [[4.2123, 0.0, 0.0], [2.1061, 10.9439, 0.0]], "lower_crystal": {"fills_the_heights_below_A": 3.87, "vectors_A": [[-2.1061, 3.648, 0.0], [-4.2123, 0.0, 0.0], [-2.1061, 1.216, 1.7197]], "atoms_A": [["Rh", 1.053, 5.472, 6.88], ["Al", 1.053, 5.472, 9.459]]}, "atoms_between_A": [["Al", 3.159, 1.823, 4.285], ["Al", 1.053, 5.477, 4.294], ["Al", 3.159, 9.115, 4.298], ["Rh", 3.159, 4.26, 5.154], ["Rh", 5.265, 7.902, 5.162], ["Rh", 1.053, 0.603, 5.147], ["Al", 1.053, 3.043, 5.994], ["Al", 3.159, 6.692, 6.03], ["Al", 5.265, 10.324, 6.013], ["Rh", 3.159, 1.819, 6.849], ["Rh", 1.053, 5.481, 6.87], ["Rh", 3.159, 9.111, 6.877], ["Al", 1.053, 0.593, 7.712], ["Al", 3.159, 4.269, 7.741], ["Al", 5.265, 7.899, 7.785], ["Rh", 1.053, 3.041, 8.525], ["Rh", 5.265, 10.319, 8.568], ["Rh", 3.159, 6.693, 8.597], ["Al", 3.159, 1.829, 9.425], ["Al", 1.053, 5.488, 9.482], ["Al", 3.159, 9.082, 9.523], ["Rh", 1.053, 0.592, 10.225], ["Rh", 3.159, 4.274, 10.261], ["Rh", 5.265, 7.885, 10.356], ["Al", 1.053, 3.067, 11.044], ["Al", 5.265, 10.303, 11.117], ["Al", 3.159, 6.669, 11.32], ["Rh", 3.159, 1.854, 11.907], ["Rh", 1.053, 5.466, 12.007], ["Rh", 3.159, 9.038, 12.1], ["Al", 1.053, 0.686, 12.777], ["Al", 3.159, 4.516, 13.243], ["Al", 5.265, 7.749, 13.405], ["Rh", 1.053, 3.045, 13.463], ["Rh", 5.265, 10.436, 13.511], ["Al", 3.159, 1.727, 14.605], ["Al", 3.159, 9.74, 14.624], ["Rh", 1.053, 5.479, 14.802], ["Rh", 3.159, 7.432, 15.309], ["Al", 1.053, 3.076, 15.808], ["Rh", 5.265, 9.429, 16.027], ["Al", 3.159, 5.017, 16.133], ["Rh", 1.053, 0.589, 16.468], ["Al", 5.265, 7.061, 16.724], ["Rh", 3.159, 2.591, 17.109], ["Al", 3.159, 9.05, 17.343], ["Rh", 1.053, 4.639, 17.696], ["Al", 3.159, 0.151, 17.858], ["Rh", 3.159, 6.628, 18.226], ["Al", 1.053, 2.144, 18.511], ["Rh", 5.265, 8.642, 18.834], ["Al", 3.159, 4.192, 19.079], ["Rh", 3.159, 10.67, 19.387], ["Al", 5.265, 6.235, 19.658], ["Rh", 3.159, 1.747, 19.969], ["Al", 3.159, 8.24, 20.226], ["Rh", 1.053, 3.78, 20.528], ["Al", 5.265, 10.262, 20.794], ["Rh", 3.159, 5.803, 21.1], ["Al", 1.053, 1.337, 21.38], ["Rh", 5.265, 7.825, 21.686], ["Al", 3.159, 3.363, 21.951], ["Rh", 3.159, 9.848, 22.261], ["Al", 1.053, 5.391, 22.528], ["Rh", 3.159, 0.929, 22.823], ["Al", 3.159, 7.414, 23.107], ["Rh", 1.053, 2.955, 23.391], ["Al", 5.265, 9.443, 23.682], ["Rh", 3.159, 4.98, 23.958]], "upper_crystal": {"fills_the_heights_above_A": 24.114, "vectors_A": [[-4.2123, 0.0, 0.0], [2.1061, -10.9439, 0.0], [-2.1061, 2.0266, 0.5732]], "atoms_A": [["Rh", 3.159, 5.786, 21.105], ["Al", 3.159, 3.354, 21.965]]}}, "notes_on_the_results": {"doubts": ["In r²SCAN, PBEsol and LAK: a crystal's potential in the slab strays from its bulk's by over 0.15 eV somewhere, so the slab may be too short.", "In the transmission's longer slab r²SCAN leaves a force of 0.13 eV/Å on a relaxed atom."]}, "run_times": ["r²SCAN relaxation between two leads, in our DFT code (117 atoms): 14 s on one H200.", "r²SCAN transmission in our DFT code (172 atoms): 525 s on one H200.", "PBEsol transmission in our DFT code (172 atoms): 355 s on one H200.", "LAK transmission in our DFT code (172 atoms): 776 s on one H200."]}